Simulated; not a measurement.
{"formula": "CaIr3Ge2", "space_group": "P6/mmm", "property": "electric field gradients and quadrupole couplings", "method": {"name": "r²SCAN", "program": "dft", "known_error": "These runs use's own PAW data, which differ from the ground state's."}, "notes": ["The gradients are for atoms at rest. Vzz is the tensor's principal value of largest size. A coupling is the size of eQVzz/h, for the isotope's tabulated quadrupole moment Q (Stone, IAEA, INDC(NDS)-0833, 2021).", "Spin–orbit coupling is left out, which can move the gradients at and beside Ir. In our tests it moved some heavy elements' by next to nothing, and Bi's in Bi₂Se₃ by over half."], "caution": "Some of these results are doubtful; see the notes after them.", "structure": {"cell": {"a": 5.622, "c": 3.775}, "sites": [["Ca", "1a", 0, 0, 0], ["Ir", "3g", 0.5, 0, 0.5], ["Ge", "2c", "1/3", "2/3", 0]], "relaxed_in": "r²SCAN", "starting_structure": "a calculated one from the Alexandria database"}, "values": {"sites": {"Ca": {"Vzz_1e21_V_per_m2": 0.43, "asymmetry": 0.0, "isotope": "43Ca", "quadrupole_coupling_size_MHz": 0.42, "highest_NQR_line_MHz": 0.09}, "Ir": {"Vzz_1e21_V_per_m2": 11.9, "asymmetry": 0.13, "Vzz_axis": "along c", "isotope": "191Ir", "quadrupole_coupling_size_MHz": 234, "highest_NQR_line_MHz": 117}, "Ge": {"Vzz_1e21_V_per_m2": -8.74, "asymmetry": 0.0, "isotope": "73Ge", "quadrupole_coupling_size_MHz": 41.4, "highest_NQR_line_MHz": 6.9}}}, "ground_state": {"method": "r²SCAN", "program": "dft", "energy_above_hull_meV_per_atom": 59, "magnetic_order": "none"}, "notes_on_the_results": {"notes": ["At Ir, a coarser mesh of k-points changes the gradient by 6%.", "By Löwdin's projections in the DFT code, Ir's d orbitals hold 8.15 electrons, and dxy + dx²−y² − (dxz + dyz)/2 − dz² is −0.01, with z along the axis of Vzz. These counts move charge from anions to cations, so they compare only between sites with like neighbours, and to about 0.03 electron. A positive imbalance makes Vzz more positive, but uneven p orbitals, which aren't counted, often outweigh it.", "The gradient at Ir is less sure than the known error says.", "At Ca and Ge, a coarser mesh of k-points may change the gradient by up to a quarter, or by 0.04 × 10²¹ V/m² where it is small."]}, "run_times": {"this_property": ["r²SCAN single point with electric field gradients (6 atoms, 4,950 k-points): 67 s on 4 vCPUs (Intel Xeon).", "r²SCAN single point with electric field gradients on a coarser k-mesh as a check (6 atoms, 2,448 k-points): 22 s on 4 vCPUs (Intel Xeon).", "r²SCAN single point (6 atoms, 1,053 k-points): 11 s on 4 vCPUs (AMD EPYC).", "Together these used 6.7 vCPU-minutes."]}}